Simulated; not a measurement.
{"what": "The passage of one Ru atom through monolayer h-BN with a single B vacancy, at 4% biaxial tension.", "series": ["Metals through monolayer h-BN with a single B vacancy, at 4% biaxial tension (the metal changes)", "Ru through monolayer h-BN with a single B vacancy, under biaxial tension (the strain changes)"], "method": "Plane-wave PAW DFT in our DFT code, with a smooth cutoff about 510 eV, Gaussian smearing of 0.01 eV, a dipole correction and a search for lower electronic states at each minimum and top. Structures, and every value that names no other method, are from r²SCAN+rVV10 on Γ alone, at its own lattice constant. The values of HSE06+rVV10, rev-vdW-DF2, RPBE are single points at those structures, and not their own minima or saddles. HSE06's rVV10 has our DFT code's own fitted damping. RPBE has no dispersion. The periodic cell is neutral, with one guest, and the sheet free-standing, with no substrate, metal film or field. Energies are static, with no zero-point or thermal terms, and with collinear spin and no spin–orbit coupling.", "search": "The learned potential PET-MAD-S 1.6 proposed the structures: it dropped the atom on up to ten spots of each face (or of one, where they're alike) and put it at 16 random places in the sheet, all within 2.3 Å of the defect's middle, and relaxed 7 ways through, of which 1 had its minima relaxed in DFT. The minima and tops given here were then relaxed in r²SCAN+rVV10, with every atom free and the cell fixed, the tops by a climbing elastic band. The atom was also dropped into the widest channel in r²SCAN+rVV10 itself. The path is the lowest over all those hops, which may be joined through copies by symmetry. Hops that looked far lower than the highest weren't climbed. No path was tried on which the atom stays behind in place of one of the sheet's, so a lower route may exist.", "lab_check": "The barriers are unchecked, as we found no measured one for a metal's passage through a known opening. Against related measurements, mostly on supported sheets or bulk crystals, r²SCAN+rVV10 missed two of our marks. Taking a top under the free atom's energy plus 0.3 eV as passable, it gave 4 of 5 reported outcomes (3 of them inferred with DFT's help), but not the only one that was blocked, Au at bilayer silica. For K on graphene it gave a binding 46% (0.46 eV) stronger, and a height just over 7% lower, than those on graphite, against marks of 25% and 7%. It met our marks on 6 bond lengths in graphene's holes (1.2% off on average; 4 are EXAFS fits of N-doped carbon powders) and on adatoms' sites and magnetism (5 of 6 right, but not Co's site).", "known_errors": "The search can miss a lower path or minimum. A second one, with other random starts and twice the effort, moved 5 of 58 random cases' barriers by over 0.1 eV: one down by 0.4 eV (53%), and four up by 8 to 14%. Another learned potential led DFT to a barrier over 0.1 eV lower in 2 of 27 (by 4 to 5%), and to such a deeper minimum in 1 of 28 (by 7% of its binding). Cells about twice as large moved 10 barriers by 0.05 eV on average (1.5% of their mean, but 45% of the smallest), and their binding energies by up to 7%, though the cases that depend most on the k-mesh weren't among them. In 4 cases VASP, on the same structures, differed by up to 0.02 eV in the barrier (at most 8%) and up to 0.13 eV in the binding energy (29% of that one).", "definitions": "A minimum counts if the guest has pulled none of the sheet's atoms from its place and lies within 3.1 Å of the defect's axis, or else only where no other was found. A landing is the lowest such one that an atom dropped from that side relaxed into, which can lie within the sheet, or at which the proposed paths stopped at over 0.5 Å from the middle on that side, if the way from there has the same top. A barrier is the path's top over that landing, so it leaves out the energy to get away again afterwards. The binding energy is the free atom's and the empty sheet's, less that of the deepest minimum that counts, which needn't lie on the path. A height is over the sheet's middle plane, as that lies about the atom. The solid metal is hcp Ru.", "empty_sheet": {"cell": "N36B35", "unstrained_lattice_constant_A": 2.499, "faces_are_alike": true, "widest_straight_channel_radius_to_the_nuclei_A": 1.78, "buckling_A": 0.0, "cell_moment_muB": {"r²SCAN+rVV10": 1.0, "HSE06+rVV10": 1.0, "rev-vdW-DF2": 1.0, "RPBE": 1.0}, "highest_filled_and_lowest_empty_level_from_the_upper_vacuum_eV": {"r²SCAN+rVV10": [-6.18, -4.76], "HSE06+rVV10": [-6.73, -4.4]}, "about": "This is the lowest form that was found from starts near the plain cut. One whose atoms have hopped to other sites could be lower.", "largest_move_as_the_opening_relaxed_A": 0.3}, "free_atom_moment_muB": {"r²SCAN+rVV10": 4.0, "HSE06+rVV10": 4.0, "rev-vdW-DF2": 4.0, "RPBE": 4.0}, "outcome": "In r²SCAN+rVV10 the opening holds the atom 7.6 eV more tightly than the perfect sheet does, so getting away costs more than passing.", "energies": {"barrier_from_above_eV": {"r²SCAN+rVV10": 1.05, "HSE06+rVV10": 1.11, "rev-vdW-DF2": 1.04, "RPBE": 1.29}, "binding_energy_eV": {"r²SCAN+rVV10": 8.86, "HSE06+rVV10": 8.86, "rev-vdW-DF2": 9.48, "RPBE": 8.31}, "top_over_the_free_atom_eV": {"r²SCAN+rVV10": -7.81, "HSE06+rVV10": -7.75, "rev-vdW-DF2": -8.44, "RPBE": -7.02}, "deepest_minimum_over_the_solid_metal_eV": {"r²SCAN+rVV10": -2.19}, "top_over_the_solid_metal_eV": {"r²SCAN+rVV10": -1.14}, "deepest_minimum_over_an_adatom_on_the_perfect_sheet_eV": {"r²SCAN+rVV10": -7.59, "HSE06+rVV10": -7.7, "rev-vdW-DF2": -7.96, "RPBE": -7.57}, "top_over_an_adatom_on_the_perfect_sheet_eV": {"r²SCAN+rVV10": -6.54, "HSE06+rVV10": -6.58, "rev-vdW-DF2": -6.93, "RPBE": -6.29}}, "agreement": {"barrier_from_above": "The 4 functionals span 0.25 eV (24% of r²SCAN+rVV10's value), and agree on the sign.", "binding_energy": "The 4 functionals span 1.17 eV (13% of r²SCAN+rVV10's value), and agree on the sign.", "top_over_the_free_atom": "The 4 functionals span 1.42 eV (18% of r²SCAN+rVV10's value), and agree on the sign."}, "rates": {"about": "log₁₀ of the passages a second of an atom at the upper landing, by Arrhenius's law with an assumed, and not calculated, attempt frequency of 10¹³ per second. It leaves out getting away on the far side, and the atom's leaving by easier ways.", "at_100_C": {"r²SCAN+rVV10": -1.2, "HSE06+rVV10": -2.0, "rev-vdW-DF2": -1.0, "RPBE": -4.4, "spread_in_decades": 3.4}, "at_400_C": {"r²SCAN+rVV10": 5.1, "HSE06+rVV10": 4.7, "rev-vdW-DF2": 5.2, "RPBE": 3.3, "spread_in_decades": 1.9}}, "landing_from_above": {"height_A": 0.96, "nearest_neighbours_A": {"N": [1.92, 1.92, 1.92]}, "guest_hirshfeld_moment_muB": 0.86, "guest_bader_charge_e": 1.06, "largest_move_of_a_sheet_atom_A": 0.22, "cell_moment_muB": {"r²SCAN+rVV10": 1.0, "HSE06+rVV10": 1.0, "rev-vdW-DF2": 1.0, "RPBE": 1.0}, "highest_filled_and_lowest_empty_level_from_the_upper_vacuum_eV": {"r²SCAN+rVV10": [-4.55, -3.64], "HSE06+rVV10": [-5.42, -3.23]}}, "top_of_the_path": {"height_A": 0.0, "nearest_neighbours_A": {"N": [1.8, 1.85, 1.85]}, "guest_hirshfeld_moment_muB": 0.76, "guest_bader_charge_e": 1.01, "largest_move_of_a_sheet_atom_A": 0.08, "cell_moment_muB": {"r²SCAN+rVV10": 1.0, "HSE06+rVV10": 1.0, "rev-vdW-DF2": 1.0, "RPBE": 1.0}, "highest_filled_and_lowest_empty_level_from_the_upper_vacuum_eV": {"r²SCAN+rVV10": [-4.16, -3.37], "HSE06+rVV10": [-4.96, -2.91]}, "energy_of_bending_the_sheet_alone_eV": 0.41}, "path": {"about": "From above to below, in r²SCAN+rVV10. Energies count from the landing from above, and the images' include the smearing's entropy.", "steps": [{"minimum_eV": 0.0, "height_A": 0.96, "nearest_neighbours_A": {"N": [1.92, 1.92, 1.92]}}, {"hop": "climbed", "top_eV": 1.05, "images_height_A": [0.96, 0.72, 0.0, -0.72, -0.96], "images_eV": [0.0, 0.22, 1.05, 0.22, 0.0], "images_cell_moment_muB": [1.0, 1.0, 1.0, 1.0, 1.0]}, {"minimum_eV": 0.0, "height_A": -0.96, "nearest_neighbours_A": {"N": [1.92, 1.92, 1.92]}}], "crosses_this_far_from_the_axis_A": 0.0}, "structures": {"about": "Cartesian positions in Å, from r²SCAN+rVV10, of the guest and of 24 of the sheet's atoms about its way.", "cell": [[15.596, 0.0, 0.0], [-7.798, 13.507, 0.0], [0.0, 0.0, 14.0]], "empty": ["N 1.55 -0.91 0.00", "B -1.35 2.31 0.00", "N -0.01 1.80 0.00", "N -1.32 3.81 0.00", "B 1.33 -2.32 0.00", "N 2.64 -3.05 0.00", "B 2.66 0.01 0.00", "N 3.95 -0.76 0.00", "B 1.34 2.30 0.00", "N 2.62 1.51 0.00", "B 0.00 4.53 0.00", "N 1.31 3.80 0.00", "B 3.93 -2.27 0.00", "B 3.91 2.26 0.00", "N -3.95 -0.76 0.00", "B -3.92 -2.26 0.00", "N -2.63 -3.04 0.00", "B -2.66 0.02 0.00", "N -1.54 -0.89 0.00", "B -3.92 2.26 0.00", "N -2.62 1.52 0.00", "B 0.00 -4.52 0.00", "B -1.32 -2.31 0.00", "N 0.00 -3.03 0.00"], "landing_from_above": ["Ru 0.00 0.00 1.06", "N 1.48 -0.86 0.19", "B -1.32 2.32 0.07", "N 0.00 1.71 0.20", "N -1.32 3.81 -0.02", "B 1.35 -2.31 0.06", "N 2.64 -3.04 -0.02", "B 2.67 -0.02 0.06", "N 3.96 -0.76 -0.02", "B 1.32 2.33 0.07", "N 2.61 1.51 0.07", "B 0.00 4.54 -0.02", "N 1.32 3.81 -0.02", "B 3.93 -2.27 -0.02", "B 3.91 2.26 0.02", "N -3.96 -0.76 -0.02", "B -3.93 -2.27 -0.02", "N -2.64 -3.05 -0.02", "B -2.67 -0.02 0.07", "N -1.48 -0.86 0.20", "B -3.91 2.26 0.02", "N -2.61 1.51 0.07", "B 0.00 -4.51 0.02", "B -1.35 -2.31 0.07", "N 0.00 -3.01 0.07"], "top_of_the_path": ["Ru 0.04 -0.02 0.00", "N 1.60 -0.92 0.01", "B -1.34 2.37 0.00", "N -0.01 1.82 0.00", "N -1.33 3.84 0.00", "B 1.38 -2.37 0.00", "N 2.66 -3.08 0.00", "B 2.74 -0.01 0.00", "N 4.00 -0.77 0.00", "B 1.33 2.38 0.00", "N 2.62 1.51 0.00", "B 0.00 4.56 0.00", "N 1.33 3.84 0.00", "B 3.95 -2.28 0.00", "B 3.92 2.26 0.00", "N -3.99 -0.77 0.00", "B -3.95 -2.28 0.00", "N -2.67 -3.07 0.00", "B -2.72 -0.02 0.00", "N -1.58 -0.91 -0.01", "B -3.91 2.26 0.00", "N -2.62 1.51 0.00", "B 0.00 -4.52 0.00", "B -1.39 -2.34 0.00", "N 0.00 -3.02 0.00"]}, "run_times": ["relaxation with r²SCAN+rVV10 in our DFT code (2 atoms): 4 s on 8 vCPUs (AMD EPYC).", "starting structures, relaxed by the learned potential PET-MAD-S 1.6 (71 atoms): 55 s on 4 vCPUs (AMD EPYC).", "r²SCAN+rVV10 relaxations in our DFT code, with searches for lower electronic states, 17 runs (71 to 72 atoms): 100 to 261 s each on 16 vCPUs (AMD EPYC).", "a search for resting places and paths, by the learned potential PET-MAD-S 1.6 (72 atoms): 589 s on 8 vCPUs (AMD EPYC).", "r²SCAN+rVV10 climbing elastic band in our DFT code, with a search for lower electronic states at its top (72 atoms): 817 s on 16 vCPUs (AMD EPYC).", "single points in our DFT code, with searches for lower electronic states, by r²SCAN+rVV10, rev-vdW-DF2, RPBE, 4 runs (1 to 72 atoms): 44 to 255 s each on 16 vCPUs (AMD EPYC).", "HSE06+rVV10 single point in our DFT code, started from r²SCAN+rVV10's, with searches for lower electronic states, 4 runs (1 to 72 atoms): 16 to 35 s each on one H200.", "single points in our DFT code, with searches for lower electronic states, by r²SCAN+rVV10 (71 atoms): 79 s on 16 vCPUs (Intel Xeon).", "r²SCAN+rVV10 relaxation of the solid metal in our DFT code (2 atoms): 12 s on 8 vCPUs (AMD EPYC)."]}